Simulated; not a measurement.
{"formula": "Sc3NbRu4", "space_group": "I4/mmm", "property": "plasma frequency and Fermi velocity", "method": {"name": "r²SCAN", "program": "The DFT code and BoltzTraP2 26.3.1", "known_error": "In our tests on 28 metals, its plasma frequencies missed the measured ones by 13% in the median and were mostly too high, most of all in the magnets Fe and FeSn, at 1.7 and 2.6 times the measured."}, "notes": ["BoltzTraP2 interpolated the bands from 957 irreducible k-points. The sums over the Fermi surface are at 300 K, without spin–orbit coupling. The plasma frequency is Drude's, unscreened. All electrons are taken to have one mean free path λ, which isn't calculated. Correlations that make electrons heavier are left out."], "values": {"plasma_frequency_eV": 5.64, "rms_fermi_velocity_1e5_m_per_s": 7.12, "resistivity_times_mean_free_path_1e-16_ohm_m2": 11.7, "lowest_plasma_frequency_eV": 5.34, "highest_plasma_frequency_eV": 5.78, "resistivity_times_mean_free_path_along_best_axis_1e-16_ohm_m2": 11.1, "resistivity_times_mean_free_path_along_worst_axis_1e-16_ohm_m2": 13.3}, "structure": {"cell": {"a": 4.494, "c": 12.742}, "sites": [["Sc", "2a", 0, 0, 0], ["Sc", "4e", 0, 0, 0.2487], ["Nb", "2b", 0, 0, 0.5], ["Ru", "8g", 0, 0.5, 0.1207]], "relaxed_in": "r²SCAN", "starting_structure": "a calculated one from the Alexandria database"}, "ground_state": {"method": "r²SCAN", "program": "dft", "energy_above_hull_meV_per_atom": 0, "magnetic_order": "none"}, "notes_on_the_results": {"notes": ["The plasma frequency is 5.78 eV in the ab plane and 5.34 along c, with a root mean square of 5.64. On their own k-mesh, these sums have 0.39 states per eV and atom at the Fermi level.", "The resistivity times λ is 11.1 × 10⁻¹⁶ Ω m² in the ab plane and 13.3 along c, with a harmonic mean of 11.7."]}, "run_times": {"this_property": ["r²SCAN single point with band energies, 2 runs (8 atoms, 400 k-points): 16 s (bands at 65 k-points) and 19 s (bands at 161 k-points) on 4 vCPUs (AMD EPYC).", "r²SCAN single point with band energies, 5 runs (8 atoms, 400 k-points): from 10 s (bands at 320 k-points) to 17 s (bands at 957 k-points) on 16 vCPUs (AMD EPYC), summing to 60 s.", "BoltzTraP2, band interpolation and Boltzmann transport, 4 runs (8 atoms, 6 bands): from 8 s (65 irreducible k-points) to 15 s (957 irreducible k-points) on 4 vCPUs (Intel Xeon), summing to 44 s.", "Together these used 21 vCPU-minutes."]}}